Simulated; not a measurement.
{"formula": "Zr", "space_group": "P6/mmm", "property": "dilute substitutional solute", "of": {"solute": "Si"}, "method": {"name": "r²SCAN supercell, relaxed in a fixed cell and corrected for its strain", "program": "dft", "known_error": "In pure non-magnetic metals, plain r²SCAN missed 22 measured heats of solution by 0.13 eV on average and up to 0.5, 32 changes of volume by 0.6 Å³ and up to 3.8, with transition metals' the worst, and 18 bindings with a vacancy by 0.07 eV and up to 0.2, and all three heats at saturation were 0.3 to 0.7 eV too high."}, "notes": ["One atom of Si took the place of one of Zr in a supercell of 48 atoms that repeats every 10.1 Å, and the atoms were relaxed in the fixed cell. Each of two unlike sites was calculated.", "An element's sites are numbered in the order in which the structure lists them."], "values": {"replaces": "Zr", "site": ["Zr", "2d", "1/3", "2/3", 0.5], "heat_of_solution_from_its_element_eV": -0.7, "heat_of_solution_at_saturation_eV": 1.78, "change_of_volume_Å3_per_solute_atom": -9.7, "strongest_binding_with_a_neighbouring_vacancy_that_is_not_rare_eV": 0.42}, "structure": {"cell": {"a": 5.039, "c": 3.157}, "sites": [["Zr", "1a", 0, 0, 0], ["Zr", "2d", "1/3", "2/3", 0.5]], "relaxed_in": "r²SCAN", "starting_structure": "a calculated one from the Materials Cloud three-dimensional crystals database, as copied in the data set Massive Atomic Diversity"}, "ground_state": {"method": "r²SCAN", "program": "dft", "energy_above_hull_meV_per_atom": 0, "magnetic_order": "none"}, "notes_on_the_results": {"notes": ["Its heat of solution on Zr2 is −0.70 eV, counted from Si (space group Fd-3m), so dissolving it gives off heat. The heat would be −0.19 eV on Zr1. At saturation the heat on Zr2 is 1.78 eV, with a chemical potential, counted from the element at 0 K, of −2.48 eV for Si, in equilibrium with elemental Zr and solid Zr₂Si from the Materials Project. The higher the heat at saturation, the less dissolves.", "With the Si on Zr2, relaxing moves the nearest atoms: 11 Zr by 0.05 to 0.18 Å inwards. The Si stays on the site, and as nearest neighbours has 11 Zr at 2.82 to 3.26 Å. By the cell's stress and the host's bulk modulus, each atom of Si would shrink the crystal by 9.7 Å³, or 42% of a mean atom's volume. For the fixed cell's strain, 0.02 eV has been taken off its energy there. This state has no moments, and no run started with one on the solute.", "On Zr1 the Si would change the volume by −14.3 Å³, and has 14 Zr at 3.08 to 3.27 Å.", "Its binding energy with a vacancy of Zr2 at 2.91 Å is 0.42 eV, so they attract. There the Si, which is on Zr2, moves 1.46 Å towards the empty site, which is 50% of the way. With other neighbours it is 0.35 eV for Zr1 at 3.31 Å and 0.07 eV for Zr2 at 3.16 Å. Each is counted from the solute and the vacancy in cells of their own, with every cell corrected for its strain. A lone vacancy takes 1.83 eV on Zr2 and 3.28 eV on Zr1. A kind that takes over 0.3 eV more than the cheapest is rare, and its binding doesn't count. In the cell that gives the binding of 0.42 eV, one Zr lies 8.1 Å away, about as far as the supercell reaches, yet its bond to one Zr, which is 5.9 Å from the defect, goes from 3.16 to 3.06 Å. So the distortion may be that of the defect and its copies together, and a lone one's may differ.", "No site between the atoms was calculated. Each cell was relaxed again after the Si, or a lone vacancy's neighbour, had been pushed 0.3 Å off its place, so that no symmetry could hold it. That gained no more than 0.02 eV. A lower form may still have been missed. Zero-point motion and the entropy of vibrations are left out."]}, "run_times": {"this_property": ["Choice of a supercell: 3 s on 16 vCPUs (AMD EPYC).", "r²SCAN single point (3 atoms, 2,880 k-points): 9 s on 4 vCPUs (AMD EPYC).", "r²SCAN single point (47 atoms, 3×3×3 k-mesh, spin-polarised): 95 s on 16 vCPUs (AMD EPYC).", "r²SCAN single point, 2 runs (3 atoms, 2,880 k-points): 8 to 9 s each on 4 vCPUs (AMD EPYC).", "r²SCAN single point, 13 runs: from 34 s (48 atoms, 3×3×3 k-mesh, spin-polarised) to 2.5 min (47 atoms, 180 k-points) on 16 vCPUs (AMD EPYC), summing to 16 min.", "r²SCAN relaxation in a fixed cell, 20 runs (3×3×3 k-mesh): from 20 s (48 atoms, 4 steps) to 2.1 min (47 atoms, 7 steps) on 16 vCPUs (AMD EPYC), summing to 25 min.", "r²SCAN relaxation in a fixed cell (47 atoms, 3×3×3 k-mesh, 10 steps): 79 s on 16 vCPUs (AMD EPYC).", "Together these used 12 vCPU-hours.", "Its runs, timed or not, include those on the perfect crystal, but not any shared ones behind its elements' energies and its competing phases."]}}